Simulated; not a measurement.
{"formula": "Mn2P2O7", "space_group": "P2_1/c", "property": "relaxed structure and formation energy", "method": {"name": "r²SCAN+U (U = 1.7 eV on Mn)", "program": "dft", "known_error": "On oxides and halides with a U in our tests, it missed measured formation enthalpies by 0.03 eV per atom and volumes by 1% on average. Its competing phases and elements may have used one too. Put on one zero, their energies agreed within 0.13 meV per atom in nine of ten, but about one magnetic run in fifty ended in another state."}, "notes": ["A learned potential took the relaxation's first steps, and DFT finished it. No distortion of lower symmetry was looked for, except any that an order of spins or orbitals brings, so the crystal may be unstable against one.", "The hull is built from a list of measured and predicted phases of these elements, in the same method. Most of those were relaxed by a learned potential and then loosely by DFT, which in a few left the potential's cell as it was.", "The energies of the metals with a U, and of O₂, F₂ and Cl₂, each have a shift that is fitted to measured formation enthalpies.", "A label such as O1 counts that element's sites, in the structure's order.", "The formation energy is relative to Mn's fitted energy, black P (measured enthalpies usually start from red P or else from white P, which lies higher) and O₂'s fitted energy.", "The relaxed crystal is itself among the listed phases, one from the Materials Project.", "Its gap is called direct or indirect in the zone of the magnetic cell, which is twice as large as the crystal's primitive cell and folds its bands.", "In our tests on oxides of divalent Mn or Ni, the gap in r²SCAN with a U was mostly too narrow, by up to 1.8 eV.", "r²SCAN+U can choose the wrong magnetic order, or give one to a crystal that really has none."], "structure": {"cell": {"a": 4.547, "b": 10.328, "c": 5.407, "beta": 97.12}, "sites": [["Mn", "4e", 0.3975, 0.1534, 0.5899], ["P", "4e", 0.1418, 0.6103, 0.35], ["O", "2a", 0, 0, 0], ["O", "4e", 0.1133, 0.1977, 0.2533], ["O", "4e", 0.2878, 0.5442, 0.1438], ["O", "4e", 0.3703, 0.6781, 0.5357]], "relaxed_in": "r²SCAN+U (U = 1.7 eV on Mn)", "before_relaxation": {"source": "a calculated one from the Alexandria database", "space_group": "P2_1/c", "cell": {"a": 4.599, "b": 10.444, "c": 5.473, "beta": 97.19}, "sites": [["Mn", "4e", 0.4002, 0.154, 0.59], ["P", "4e", 0.1407, 0.6096, 0.3498], ["O", "2a", 0, 0, 0], ["O", "4e", 0.1145, 0.1962, 0.2541], ["O", "4e", 0.2876, 0.5432, 0.1458], ["O", "4e", 0.3674, 0.6781, 0.5351]]}}, "values": {"formation_energy_eV_per_atom": -2.46, "energy_above_hull_meV_per_atom": 0, "band_gap_eV": 4.06, "gap_is_direct": true, "least_direct_gap_eV": 4.06, "density_g_per_cm3": 3.74, "volume_Å3_per_atom": 11.45, "magnetic_order": "antiferromagnetic", "kind_of_order_is_decided_in_this_method": true, "net_moment_μB_per_formula_unit": 0.0, "dimensions_of_bonding": 3, "is_polar": false, "nearest_neighbours_Å": {"P–O": 1.52, "Mn–O": 2.13}, "neighbours": {"Mn": "6 O at 2.13 to 2.32 Å [MnO₆ octahedron, angles 77 to 116°]", "P": "4 O (2 at 1.52, 1 at 1.53 and 1 at 1.58 Å)", "O1": "2 P at 1.58 Å (180° apart)", "O2": "1 P at 1.52 Å and 2 Mn at 2.15 and 2.26 Å", "O3": "1 P at 1.53 Å and 2 Mn at 2.13 and 2.32 Å", "O4": "1 P at 1.52 Å and 2 Mn at 2.18 and 2.19 Å"}, "shortest_distances_of_other_pairs_Å": {"Mn–Mn": 3.36}, "lowest_mixture_of_other_formulas": [{"formula": "Mn3(PO4)2", "space_group": "P2_1/c", "share_of_atoms": 0.591, "formation_energy_eV_per_atom": -2.431, "structure_is_from": "the Materials Project"}, {"formula": "MnP2O6", "space_group": "C2/c", "share_of_atoms": 0.409, "formation_energy_eV_per_atom": -2.427}], "energy_above_that_mixture_meV_per_atom": -30}, "measured": ["Measured on Mn2P2O7 (C2/m): density 3.707 g/cm³ (298 K).", "Measured on Mn2P2O7 (monoclinic, C2/m): density 3.71 g/cm³ (298 K).", "Measured on Mn2P2O7 (C2/m): volume 11.45 Å³/atom (diffraction)."], "notes_on_the_results": {"notes": ["Through its 6 O, Mn shares edges with 3 Mn, and corners with 6 P. Through its 4 O, P shares corners with 6 Mn and 1 P (P–O–P 180°).", "Another structure of this formula, in space group C2/m, lies 1 meV per atom above the crystal, which counts as a tie, and has nearly the same volume.", "Occupations of the d shells' natural orbitals, out of 1 for each spin, with U = 1.7 eV on Mn: Mn, majority 1.00 × 3, 0.99 × 2 and minority 0.08, 0.07, 0.03, 0.02 × 2."]}, "run_times": {"relaxation_and_ground_state": ["The learned potential PET-OMat, first guess at the structure, which DFT may not use (22 atoms): 10 s on 4 vCPUs (AMD EPYC).", "r²SCAN+U single point, 4 runs (22 atoms, 40 k-points, spin-polarised): from 19 s to 28 s (both of those: light settings) on 4 vCPUs (AMD EPYC), summing to 97 s.", "r²SCAN+U single point, 16 runs (spin-polarised): from 7 s (22 atoms, 40 k-points, light settings) to 47 s (22 atoms, 144 k-points) on 16 vCPUs (AMD EPYC), summing to 3.9 min.", "r²SCAN+U relaxation (22 atoms, 40 k-points, spin-polarised, 6 steps): 17 s on 16 vCPUs (AMD EPYC).", "r²SCAN+U single point with band energies, 2 runs (44 atoms, 72 k-points, spin-polarised): 51 s (bands at 15 k-points) and 76 s (bands at 75 k-points) on 16 vCPUs.", "Together these used 1.8 vCPU-hours."]}}